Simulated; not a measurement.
{"material": "Pt₃Pb on InGaAs₂(001)", "family": "metallic compounds on III–V and II–VI semiconductors", "design": {"semiconductor": "InGaAs2", "face": "(001)", "contact": "Pt3Pb"}, "name": "Pt₃Pb on InGaAs₂(001)", "semiconductor": "InGaAs2", "semiconductor_face": "(001)", "contact": "Pt3Pb", "contact_structure": "relaxed from COD 1523554", "contact_space_group": "Pm-3m", "spin": "none, so any magnetic order is left out", "terminating_element": null, "segregated_element": null, "method": "Periodic cells of alternating semiconductor and contact, each with two interfaces and its own orientation of the contact, which takes the strain. The learned potential PET-MAD chose each cell's endings and arrangement. Our DFT code then relaxed all but the semiconductor's middle in r²SCAN (PAW, 480 eV). A barrier joins r²SCAN's Fermi level to the bulk's HSE06 band edges through the electrostatic potential in that middle, with spin–orbit coupling in the valence edge. It and the interface energy are means of the cell's two interfaces. The interface energy is against the bulk semiconductor and the strained contact, whose strain energy is the learned potential's, at the chemical potentials given, which are in the middle of any range that is left free, and against the pure element for any added atoms. That with no reservoir has each cell at the potentials that favour it least, of those that the two crystals allow with the difference between the two mixed elements held as given. A relaxation has settled once its forces are under 0.12 eV/Å and the next step promises under 0.03 eV, or once they are under 0.35 eV/Å and two steps have gained under 0.03 eV.", "check_against_measurements": {"summary": "This method failed its comparison with measurements on such contacts. Against 47 published barriers of cleanly laid contacts on III–V crystals, nearly all pure metals and two on an antimony-covered face, it was 0.30 eV off (root mean square), and 0.19 eV too low on average. The difference between two contacts on one crystal was 0.22 eV off, which is worse than the 0.17 eV of predicting none, though the difference between two semiconductors under one metal did beat that. These compounds, the ordered alloys and interface energies are unchecked. So these values are this method's, and aren't known to be a real contact's.", "properties": {}}, "notes": ["arsenic's chemical potential is against its layers as r²SCAN relaxed them, which lie much further apart than in grey arsenic", "every interface is clean and at 0 K; the search lets the outer 3 to 4 Å of each crystal mix, which for a reactive metal can take up most or all of the contact, as that may be only 11 Å thick", "the search is short and can miss the lowest arrangement, and the barriers have no image lowering or band bending", "the k-mesh is shifted to leave out the zone's centre, so states at a band's very edge aren't sampled; a negative barrier means that the Fermi level lies in the band, and its size is rough", "VASP supplied the band edges' small steps from the k-mesh to the true extrema, and the spin–orbit shift", "the two mixed elements' chemical potentials differ as the energies of formation of InAs and GaAs do, or as nearly as the contact allows", "InGaAs₂ is an ordered crystal, which stands for the alloy with equal parts"], "caution": "Some of these results are doubtful; see the notes after them.", "electron_barrier_eV": 0.08, "hole_barrier_eV": 0.44, "hse06_band_gap_eV": 0.52, "interface_energy_J_per_m2": -0.12, "interface_energy_with_no_reservoir_J_per_m2": 0.06, "values_are": "means over the cells", "cells_without_a_result": 0, "barrier_standard_error_eV": 0.1, "barrier_standard_error_is": "from the difference between a cell's two interfaces", "chemical_potentials_against_the_elements_eV": {"In": -0.36, "Ga": -0.49, "As": -0.36, "Pt": -0.08, "Pb": -0.24}, "cells": [{"contact_face": "(100)", "contact_strains_percent": [1.5, 1.5], "area_angstrom2": 69.0, "formula": "As36Ga16In16Pb13Pt45", "electron_barrier_eV": -0.03, "hole_barrier_eV": 0.55, "interface_energy_J_per_m2": -0.23, "rough_electron_barriers_at_the_semiconductors_upper_and_lower_faces_from_the_field_in_its_middle_eV": [-0.15, 0.1], "k_mesh": [4, 4, 1], "largest_force_eV_per_angstrom": 0.082, "relaxation_settled": true, "thickest_mixed_layer_angstrom": 3.3, "contact_atoms": 58, "contact_atoms_over_3.6_angstrom_from_the_semiconductors": 27, "structure_from_the_learned_potential": {"lattice_angstrom": [[8.308, 0.0, 0.0], [0.0, 8.308, 0.0], [0.569, -0.876, 39.943]], "species": ["Pt", "Pt", "Pt", "Pt", "Pb", "Pb", "Pb", "Pb", "As", "As", "As", "As", "Pt", "Pt", "Pt", "Pt", "Pt", "Pt", "Pt", "Pt", "In", "In", "In", "In", "As", "As", "As", "As", "Ga", "Ga", "Ga", "Ga", "As", "As", "As", "As", "In", "In", "In", "In", "As", "As", "As", "As", "Ga", "Ga", "Ga", "Ga", "As", "As", "As", "As", "In", "In", "In", "In", "As", "As", "As", "As", "Ga", "Ga", "Ga", "Ga", "As", "As", "As", "As", "In", "In", "In", "In", "As", "As", "As", "As", "Ga", "Pt", "Ga", "Pt", "Pb", "As", "Pt", "Ga", "Ga", "Pt", "Pt", "Pt", "Pt", "As", "As", "Pt", "As", "Pt", "Pb", "Pb", "Pb", "Pt", "Pb", "Pt", "Pt", "Pt", "Pt", "Pt", "Pt", "Pt", "Pt", "Pt", "Pt", "Pt", "Pt", "Pb", "Pt", "Pb", "Pt", "Pb", "Pt", "Pb", "Pt", "Pt", "Pt", "Pt", "Pt", "Pt", "Pt", "Pt"], "cartesian_positions_angstrom": [[8.414, 4.834, -15.971], [4.211, 4.829, -15.953], [4.276, 0.663, -15.945], [8.366, 0.651, -15.942], [2.173, 2.74, -15.657], [2.129, 6.932, -15.667], [6.323, 6.887, -15.602], [6.283, 2.757, -15.645], [0.092, 4.557, -13.552], [4.037, 5.144, -13.534], [4.281, 0.734, -13.494], [8.373, 0.536, -13.49], [2.095, 1.624, -12.793], [6.251, 5.348, -12.648], [7.281, 2.571, -12.756], [2.984, 7.183, -12.676], [4.626, 2.973, -12.535], [0.37, 6.679, -12.37], [6.249, 8.156, -12.324], [2.121, 4.308, -12.229], [6.147, 1.827, -10.391], [2.096, 6.12, -10.242], [2.059, 2.483, -10.251], [6.306, 6.516, -10.226], [8.246, 2.076, -8.728], [4.187, 6.243, -8.661], [4.139, 2.063, -8.686], [0.033, 6.238, -8.602], [0.019, 0.037, -7.283], [8.287, 4.122, -7.284], [4.141, 0.01, -7.277], [4.184, 4.143, -7.298], [6.236, 8.314, -5.931], [6.232, 4.152, -5.915], [2.079, 0.006, -5.916], [2.084, 4.145, -5.944], [6.231, 6.231, -4.323], [6.231, 2.077, -4.323], [2.077, 6.231, -4.323], [2.077, 2.077, -4.323], [0.0, 6.231, -2.726], [8.308, 2.077, -2.726], [4.154, 6.231, -2.726], [4.154, 2.077, -2.726], [0.0, 0.0, -1.363], [8.308, 4.154, -1.363], [4.154, 0.0, -1.363], [4.154, 4.154, -1.363], [6.231, 8.308, 0.0], [6.231, 4.154, 0.0], [2.077, 0.0, 0.0], [2.077, 4.154, 0.0], [6.231, 6.231, 1.597], [6.231, 2.077, 1.597], [2.077, 6.231, 1.597], [2.077, 2.077, 1.597], [0.0, 6.231, 3.195], [8.308, 2.077, 3.195], [4.154, 6.231, 3.195], [4.154, 2.077, 3.195], [0.0, 0.0, 4.557], [8.308, 4.154, 4.557], [4.154, 0.0, 4.557], [4.154, 4.154, 4.557], [6.26, 8.344, 6.024], [6.245, 4.184, 5.968], [2.057, -0.038, 5.867], [2.07, 4.096, 5.88], [2.069, 6.188, 7.404], [2.009, 2.005, 7.452], [6.286, 6.246, 7.628], [6.224, 2.151, 7.642], [4.0, 1.967, 9.104], [4.075, 6.253, 9.116], [0.186, 6.093, 9.22], [0.1, 2.331, 9.328], [3.198, 4.118, 10.084], [3.814, 8.232, 10.597], [1.331, 7.714, 10.695], [0.793, 4.253, 10.739], [6.167, 3.935, 10.905], [6.228, 0.081, 11.425], [0.1, 1.412, 11.637], [2.504, 1.511, 12.284], [3.854, 6.492, 12.438], [4.926, 1.857, 12.504], [3.044, 4.057, 12.57], [1.302, 6.18, 12.814], [7.018, 5.274, 13.197], [0.582, 3.763, 13.544], [0.123, 8.126, 13.623], [5.795, 7.672, 13.694], [5.126, 3.894, 13.858], [2.969, 8.12, 14.14], [6.801, 1.798, 15.789], [2.754, 1.986, 15.862], [2.696, 5.886, 15.839], [0.742, 8.21, 16.041], [6.867, 6.04, 15.961], [0.619, 3.881, 16.076], [4.754, 3.933, 16.261], [4.784, 8.096, 16.231], [2.7, 8.112, 18.055], [4.773, 6.029, 18.102], [2.685, 3.946, 18.129], [4.801, 1.86, 18.114], [6.934, 8.137, 17.996], [0.673, 6.038, 17.98], [6.907, 3.921, 18.048], [0.652, 1.881, 18.046], [4.823, 8.1, 20.07], [2.71, 6.043, 20.09], [4.812, 3.956, 20.084], [2.711, 1.854, 20.092], [0.637, 8.092, 20.043], [6.886, 6.025, 20.037], [0.625, 3.947, 20.08], [6.888, 1.871, 20.086], [2.736, 8.103, 22.1], [4.819, 6.038, 22.094], [2.725, 3.954, 22.074], [4.801, 1.882, 22.087], [6.887, 8.091, 22.084], [0.622, 6.019, 22.077], [6.868, 3.96, 22.104], [0.642, 1.85, 22.106]]}, "structure_relaxed_in_r2scan": {"lattice_angstrom": [[8.308, 0.0, 0.0], [0.0, 8.308, 0.0], [0.59, -0.893, 39.938]], "species": ["Pt", "Pt", "Pt", "Pt", "Pb", "Pb", "Pb", "Pb", "As", "As", "As", "As", "Pt", "Pt", "Pt", "Pt", "Pt", "Pt", "Pt", "Pt", "In", "In", "In", "In", "As", "As", "As", "As", "Ga", "Ga", "Ga", "Ga", "As", "As", "As", "As", "In", "In", "In", "In", "As", "As", "As", "As", "Ga", "Ga", "Ga", "Ga", "As", "As", "As", "As", "In", "In", "In", "In", "As", "As", "As", "As", "Ga", "Ga", "Ga", "Ga", "As", "As", "As", "As", "In", "In", "In", "In", "As", "As", "As", "As", "Ga", "Pt", "Ga", "Pt", "Pb", "As", "Pt", "Ga", "Ga", "Pt", "Pt", "Pt", "Pt", "As", "As", "Pt", "As", "Pt", "Pb", "Pb", "Pb", "Pt", "Pb", "Pt", "Pt", "Pt", "Pt", "Pt", "Pt", "Pt", "Pt", "Pt", "Pt", "Pt", "Pt", "Pb", "Pt", "Pb", "Pt", "Pb", "Pt", "Pb", "Pt", "Pt", "Pt", "Pt", "Pt", "Pt", "Pt", "Pt"], "cartesian_positions_angstrom": [[8.404, 4.836, -16.026], [4.193, 4.818, -16.008], [4.216, 0.699, -16.007], [8.381, 0.691, -16.009], [2.145, 2.748, -15.642], [2.113, 6.93, -15.662], [6.288, 6.908, -15.614], [6.253, 2.776, -15.658], [0.059, 4.725, -13.604], [4.096, 4.865, -13.59], [4.216, 0.62, -13.578], [8.292, 0.631, -13.59], [2.073, 1.508, -12.75], [6.233, 5.583, -12.726], [7.371, 2.719, -12.714], [3.16, 6.949, -12.698], [4.697, 2.763, -12.509], [0.489, 6.834, -12.463], [6.244, 8.306, -12.333], [2.079, 4.21, -12.317], [6.209, 1.732, -10.291], [2.074, 5.915, -10.261], [2.088, 2.564, -10.216], [6.255, 6.689, -10.219], [8.293, 2.074, -8.691], [4.158, 6.225, -8.675], [4.156, 2.075, -8.658], [0.006, 6.234, -8.645], [0.017, 0.01, -7.291], [8.286, 4.14, -7.295], [4.134, -0.007, -7.294], [4.173, 4.152, -7.291], [6.229, 8.307, -5.931], [6.23, 4.157, -5.911], [2.076, 0.004, -5.913], [2.074, 4.15, -5.933], [6.231, 6.231, -4.323], [6.231, 2.077, -4.323], [2.077, 6.231, -4.323], [2.077, 2.077, -4.323], [0.0, 6.231, -2.726], [8.308, 2.077, -2.726], [4.154, 6.231, -2.726], [4.154, 2.077, -2.726], [0.0, 0.0, -1.363], [8.308, 4.154, -1.363], [4.154, 0.0, -1.363], [4.154, 4.154, -1.363], [6.231, 8.308, 0.0], [6.231, 4.154, 0.0], [2.077, 0.0, 0.0], [2.077, 4.154, 0.0], [6.231, 6.231, 1.597], [6.231, 2.077, 1.597], [2.077, 6.231, 1.597], [2.077, 2.077, 1.597], [0.0, 6.231, 3.195], [8.308, 2.077, 3.195], [4.154, 6.231, 3.195], [4.154, 2.077, 3.195], [0.0, 0.0, 4.557], [8.308, 4.154, 4.557], [4.154, 0.0, 4.557], [4.154, 4.154, 4.557], [6.26, 8.332, 6.007], [6.238, 4.177, 5.972], [2.058, -0.044, 5.868], [2.069, 4.11, 5.888], [2.098, 6.196, 7.443], [2.027, 2.004, 7.445], [6.319, 6.241, 7.64], [6.206, 2.126, 7.639], [3.995, 1.963, 9.104], [4.124, 6.243, 9.152], [0.202, 6.129, 9.253], [0.081, 2.308, 9.279], [3.154, 4.11, 10.092], [3.873, 8.23, 10.617], [1.343, 7.748, 10.764], [0.738, 4.212, 10.719], [6.156, 3.931, 10.918], [6.257, 0.124, 11.487], [0.168, 1.519, 11.628], [2.567, 1.486, 12.296], [3.886, 6.507, 12.487], [4.959, 1.88, 12.553], [3.115, 4.056, 12.573], [1.323, 6.13, 12.774], [7.034, 5.266, 13.204], [0.56, 3.679, 13.425], [0.123, 8.07, 13.595], [5.806, 7.69, 13.746], [5.147, 3.909, 13.906], [2.956, 8.076, 14.19], [6.8, 1.827, 15.833], [2.732, 1.981, 15.884], [2.675, 5.879, 15.877], [0.686, 8.215, 16.047], [6.826, 6.053, 15.968], [0.565, 3.885, 15.962], [4.753, 3.934, 16.294], [4.797, 8.158, 16.231], [2.692, 8.141, 18.055], [4.752, 6.075, 18.097], [2.664, 3.954, 18.137], [4.754, 1.877, 18.167], [6.914, 8.158, 18.003], [0.664, 6.036, 17.958], [6.926, 3.946, 18.06], [0.666, 1.93, 18.043], [4.827, 8.097, 20.089], [2.696, 6.058, 20.05], [4.824, 3.991, 20.054], [2.69, 1.873, 20.094], [0.625, 8.112, 20.017], [6.882, 6.053, 20.024], [0.618, 3.985, 20.096], [6.889, 1.887, 20.052], [2.725, 8.118, 22.035], [4.795, 6.037, 22.069], [2.737, 3.977, 22.022], [4.82, 1.892, 22.019], [6.89, 8.108, 22.059], [0.637, 6.053, 22.045], [6.866, 4.0, 22.059], [0.608, 1.875, 22.062]]}}, {"contact_face": "(100)", "contact_strains_percent": [1.5, 1.5], "area_angstrom2": 86.3, "formula": "As39Ga22In20Pb15Pt56", "electron_barrier_eV": 0.11, "hole_barrier_eV": 0.41, "interface_energy_J_per_m2": -0.06, "rough_electron_barriers_at_the_semiconductors_upper_and_lower_faces_from_the_field_in_its_middle_eV": [0.38, -0.16], "depth_of_the_deepest_atom_whose_bonding_differs_from_the_bulks_angstrom": 4.1, "k_mesh": [4, 4, 1], "largest_force_eV_per_angstrom": 0.082, "relaxation_settled": true, "thickest_mixed_layer_angstrom": 3.1, "contact_atoms": 71, "contact_atoms_over_3.6_angstrom_from_the_semiconductors": 32, "structure_from_the_learned_potential": {"lattice_angstrom": [[4.154, 8.308, 0.0], [-8.308, 4.154, 0.0], [1.738, -2.457, 37.85]], "species": ["Pt", "Pt", "Pt", "Pt", "Pt", "Pb", "Pb", "Pb", "Pb", "Pb", "Ga", "As", "As", "As", "As", "Pt", "Pt", "Pt", "Pt", "Pt", "Pt", "Pt", "Pt", "Pt", "In", "In", "Pt", "In", "In", "In", "As", "As", "As", "As", "As", "Ga", "Ga", "Ga", "Ga", "Ga", "As", "As", "As", "As", "As", "In", "In", "In", "In", "In", "As", "As", "As", "As", "As", "Ga", "Ga", "Ga", "Ga", "Ga", "As", "As", "As", "As", "As", "In", "In", "In", "In", "In", "As", "As", "As", "As", "As", "Ga", "Ga", "Ga", "Ga", "Ga", "As", "As", "As", "As", "As", "In", "In", "In", "In", "In", "Pt", "As", "As", "As", "Pt", "As", "Pt", "Pt", "Ga", "As", "Ga", "Ga", "Pt", "Pt", "Pt", "Pt", "Pt", "Ga", "Ga", "Pt", "Pt", "Ga", "Pt", "Pb", "Pb", "Pb", "Pt", "Pt", "Pt", "Pb", "Pb", "Pt", "Pt", "Pt", "Pt", "Pt", "Pt", "Pt", "Pt", "Pt", "Pt", "Pt", "Pt", "Pb", "Pt", "Pb", "Pt", "Pb", "Pt", "Pb", "Pt", "Pb", "Pt", "Pt", "Pt", "Pt", "Pt", "Pt", "Pt", "Pt", "Pt", "Pt"], "cartesian_positions_angstrom": [[-2.673, 5.737, -15.598], [-6.119, 3.245, -15.51], [-0.205, 2.38, -15.489], [0.686, 8.244, -15.506], [-5.139, 9.092, -15.482], [-2.252, 8.657, -15.169], [-5.605, 6.163, -15.109], [0.191, 5.355, -15.138], [3.495, 7.856, -15.076], [-3.121, 2.885, -15.088], [-2.862, 6.14, -13.19], [-6.232, 3.229, -13.074], [-0.152, 2.546, -13.047], [0.551, 8.253, -13.07], [-5.099, 9.052, -13.042], [-2.081, 3.842, -12.298], [0.886, 4.617, -12.38], [-4.131, 2.171, -12.323], [-1.7, 8.228, -12.254], [2.353, 7.105, -12.038], [-4.728, 4.88, -12.043], [-7.949, 4.659, -11.881], [-3.49, 10.247, -11.405], [-4.176, 7.458, -11.401], [-1.029, 5.917, -10.974], [-1.967, 1.522, -10.65], [-6.314, 6.351, -10.152], [-5.98, 3.634, -9.969], [2.128, 5.027, -9.991], [-2.005, 8.659, -9.626], [-4.184, 6.414, -8.904], [-4.118, 10.392, -8.718], [-4.012, 2.037, -8.764], [-0.005, 2.106, -8.785], [0.085, 6.19, -8.606], [-4.097, 4.245, -7.407], [-4.18, 8.296, -7.25], [0.015, 0.107, -7.333], [-0.084, 4.104, -7.288], [0.041, 8.331, -7.227], [-6.193, 4.157, -5.984], [2.027, 4.155, -5.92], [2.129, 8.307, -5.919], [-2.116, 4.16, -5.921], [-2.076, 8.301, -5.913], [-2.077, 10.385, -4.323], [-6.231, 6.231, -4.323], [2.077, 6.231, -4.323], [-2.077, 2.077, -4.323], [-2.077, 6.231, -4.323], [-4.154, 2.077, -2.726], [-4.154, 6.231, -2.726], [-4.154, 10.385, -2.726], [0.0, 2.077, -2.726], [0.0, 6.231, -2.726], [-4.154, 4.154, -1.363], [-4.154, 8.308, -1.363], [0.0, 0.0, -1.363], [0.0, 4.154, -1.363], [0.0, 8.308, -1.363], [-6.231, 4.154, 0.0], [2.077, 4.154, 0.0], [2.077, 8.308, 0.0], [-2.077, 4.154, 0.0], [-2.077, 8.308, 0.0], [-2.077, 10.385, 1.597], [-6.231, 6.231, 1.597], [2.077, 6.231, 1.597], [-2.077, 2.077, 1.597], [-2.077, 6.231, 1.597], [-4.154, 2.077, 3.195], [-4.154, 6.231, 3.195], [-4.154, 10.385, 3.195], [0.0, 2.077, 3.195], [0.0, 6.231, 3.195], [-4.154, 4.154, 4.557], [-4.154, 8.308, 4.557], [0.0, 0.0, 4.557], [0.0, 4.154, 4.557], [0.0, 8.308, 4.557], [-6.257, 4.207, 5.994], [2.086, 4.115, 5.903], [2.063, 8.289, 5.94], [-2.071, 4.187, 5.933], [-2.05, 8.317, 5.927], [-1.468, 6.256, 7.491], [1.472, 6.174, 7.436], [-2.491, 2.103, 7.446], [-1.858, 10.402, 7.551], [-5.972, 6.304, 7.718], [-6.004, 8.672, 9.442], [-3.549, 8.779, 9.287], [-3.984, 5.073, 9.187], [-0.115, 4.277, 9.451], [-4.225, 2.605, 9.45], [0.168, 1.685, 9.483], [2.052, 9.207, 9.838], [-2.295, 6.791, 9.983], [2.486, 6.822, 10.275], [-0.326, 8.387, 10.427], [-2.168, 10.902, 10.739], [-1.974, 2.885, 11.507], [-0.888, 5.13, 11.615], [-4.151, 9.542, 11.634], [-4.014, 12.411, 11.256], [-3.861, 4.776, 11.607], [0.649, 2.7, 11.75], [-4.095, 7.122, 12.142], [1.662, 4.953, 12.118], [-0.05, 10.274, 12.188], [1.035, 7.419, 12.29], [-6.169, 4.865, 12.441], [-1.754, 8.013, 12.517], [2.863, 8.824, 14.118], [-0.669, 5.956, 14.325], [-3.047, 9.779, 14.257], [2.397, 5.938, 14.355], [-3.495, 6.651, 14.512], [-6.708, 4.192, 14.766], [-3.819, 3.701, 14.413], [-6.576, 7.11, 14.453], [-0.1, 8.94, 14.542], [-5.051, 5.482, 16.477], [0.204, 1.697, 16.492], [0.69, 4.602, 16.428], [-2.216, 4.906, 16.464], [-1.777, 7.806, 16.428], [-4.68, 8.389, 16.315], [-4.356, 11.247, 16.466], [1.139, 7.404, 16.408], [-2.592, 1.986, 16.34], [-1.317, 10.652, 16.438], [-6.72, 4.118, 18.418], [-6.357, 7.057, 18.449], [-0.992, 3.297, 18.461], [-0.554, 6.207, 18.48], [-3.463, 6.658, 18.448], [-3.053, 9.535, 18.421], [2.374, 5.789, 18.448], [2.754, 8.708, 18.488], [-0.12, 9.056, 18.44], [-3.88, 3.682, 18.45], [-5.108, 5.382, 20.5], [0.327, 1.605, 20.438], [0.728, 4.564, 20.449], [-2.247, 4.954, 20.463], [-1.827, 7.874, 20.437], [-4.684, 8.272, 20.474], [-4.264, 11.194, 20.446], [1.121, 7.453, 20.496], [-2.679, 2.033, 20.494], [-1.391, 10.767, 20.451]]}, "structure_relaxed_in_r2scan": {"lattice_angstrom": [[4.154, 8.308, 0.0], [-8.308, 4.154, 0.0], [1.736, -2.426, 37.816]], "species": ["Pt", "Pt", "Pt", "Pt", "Pt", "Pb", "Pb", "Pb", "Pb", "Pb", "Ga", "As", "As", "As", "As", "Pt", "Pt", "Pt", "Pt", "Pt", "Pt", "Pt", "Pt", "Pt", "In", "In", "Pt", "In", "In", "In", "As", "As", "As", "As", "As", "Ga", "Ga", "Ga", "Ga", "Ga", "As", "As", "As", "As", "As", "In", "In", "In", "In", "In", "As", "As", "As", "As", "As", "Ga", "Ga", "Ga", "Ga", "Ga", "As", "As", "As", "As", "As", "In", "In", "In", "In", "In", "As", "As", "As", "As", "As", "Ga", "Ga", "Ga", "Ga", "Ga", "As", "As", "As", "As", "As", "In", "In", "In", "In", "In", "Pt", "As", "As", "As", "Pt", "As", "Pt", "Pt", "Ga", "As", "Ga", "Ga", "Pt", "Pt", "Pt", "Pt", "Pt", "Ga", "Ga", "Pt", "Pt", "Ga", "Pt", "Pb", "Pb", "Pb", "Pt", "Pt", "Pt", "Pb", "Pb", "Pt", "Pt", "Pt", "Pt", "Pt", "Pt", "Pt", "Pt", "Pt", "Pt", "Pt", "Pt", "Pb", "Pt", "Pb", "Pt", "Pb", "Pt", "Pb", "Pt", "Pb", "Pt", "Pt", "Pt", "Pt", "Pt", "Pt", "Pt", "Pt", "Pt", "Pt"], "cartesian_positions_angstrom": [[-2.696, 5.714, -15.571], [-6.111, 3.217, -15.475], [-0.22, 2.34, -15.454], [0.673, 8.268, -15.506], [-5.096, 9.084, -15.44], [-2.263, 8.627, -15.223], [-5.605, 6.131, -15.185], [0.177, 5.341, -15.185], [3.486, 7.827, -15.13], [-3.108, 2.886, -15.105], [-2.847, 6.13, -13.177], [-6.245, 3.226, -13.054], [-0.104, 2.592, -13.027], [0.536, 8.251, -13.085], [-5.102, 8.988, -13.015], [-2.063, 3.839, -12.271], [0.875, 4.695, -12.403], [-4.142, 2.185, -12.349], [-1.71, 8.285, -12.271], [2.328, 7.16, -12.033], [-4.718, 4.879, -12.046], [-7.924, 4.683, -11.891], [-3.568, 10.264, -11.415], [-4.136, 7.436, -11.358], [-1.036, 5.97, -10.974], [-1.972, 1.505, -10.709], [-6.282, 6.316, -10.106], [-6.0, 3.622, -9.97], [2.122, 5.023, -10.004], [-2.048, 8.724, -9.646], [-4.177, 6.416, -8.866], [-4.143, 10.41, -8.691], [-3.995, 2.035, -8.752], [-0.017, 2.092, -8.795], [0.085, 6.19, -8.598], [-4.09, 4.216, -7.381], [-4.196, 8.299, -7.242], [0.008, 0.102, -7.333], [-0.088, 4.1, -7.297], [0.049, 8.327, -7.23], [-6.199, 4.162, -5.987], [2.015, 4.155, -5.925], [2.129, 8.306, -5.912], [-2.107, 4.159, -5.911], [-2.075, 8.3, -5.923], [-2.077, 10.385, -4.323], [-6.231, 6.231, -4.323], [2.077, 6.231, -4.323], [-2.077, 2.077, -4.323], [-2.077, 6.231, -4.323], [-4.154, 2.077, -2.726], [-4.154, 6.231, -2.726], [-4.154, 10.385, -2.726], [0.0, 2.077, -2.726], [0.0, 6.231, -2.726], [-4.154, 4.154, -1.363], [-4.154, 8.308, -1.363], [0.0, 0.0, -1.363], [0.0, 4.154, -1.363], [0.0, 8.308, -1.363], [-6.231, 4.154, 0.0], [2.077, 4.154, 0.0], [2.077, 8.308, 0.0], [-2.077, 4.154, 0.0], [-2.077, 8.308, 0.0], [-2.077, 10.385, 1.597], [-6.231, 6.231, 1.597], [2.077, 6.231, 1.597], [-2.077, 2.077, 1.597], [-2.077, 6.231, 1.597], [-4.154, 2.077, 3.195], [-4.154, 6.231, 3.195], [-4.154, 10.385, 3.195], [0.0, 2.077, 3.195], [0.0, 6.231, 3.195], [-4.154, 4.154, 4.557], [-4.154, 8.308, 4.557], [0.0, 0.0, 4.557], [0.0, 4.154, 4.557], [0.0, 8.308, 4.557], [-6.26, 4.211, 5.979], [2.082, 4.119, 5.888], [2.079, 8.285, 5.928], [-2.067, 4.198, 5.928], [-2.068, 8.33, 5.915], [-1.425, 6.283, 7.484], [1.474, 6.178, 7.451], [-2.473, 2.098, 7.436], [-1.846, 10.403, 7.561], [-5.969, 6.305, 7.698], [-5.993, 8.658, 9.498], [-3.563, 8.736, 9.304], [-3.954, 5.091, 9.166], [-0.099, 4.302, 9.518], [-4.192, 2.606, 9.437], [0.138, 1.755, 9.371], [2.054, 9.192, 9.841], [-2.281, 6.791, 10.029], [2.491, 6.813, 10.328], [-0.291, 8.385, 10.459], [-2.098, 10.928, 10.767], [-1.961, 2.868, 11.548], [-0.902, 5.132, 11.689], [-4.109, 9.54, 11.638], [-3.951, 12.429, 11.079], [-3.892, 4.746, 11.592], [0.653, 2.724, 11.694], [-4.081, 7.097, 12.151], [1.695, 4.942, 12.164], [-0.022, 10.259, 12.202], [1.016, 7.38, 12.337], [-6.217, 4.878, 12.431], [-1.756, 8.015, 12.546], [2.837, 8.784, 14.129], [-0.681, 5.972, 14.383], [-3.047, 9.787, 14.28], [2.418, 5.906, 14.385], [-3.489, 6.66, 14.533], [-6.767, 4.199, 14.763], [-3.884, 3.731, 14.42], [-6.583, 7.079, 14.43], [-0.121, 8.952, 14.557], [-5.057, 5.501, 16.48], [0.216, 1.698, 16.521], [0.68, 4.563, 16.429], [-2.218, 4.867, 16.487], [-1.791, 7.799, 16.466], [-4.679, 8.414, 16.308], [-4.354, 11.279, 16.519], [1.136, 7.389, 16.422], [-2.585, 1.988, 16.306], [-1.33, 10.662, 16.451], [-6.681, 4.139, 18.431], [-6.351, 7.076, 18.438], [-0.996, 3.276, 18.474], [-0.542, 6.202, 18.442], [-3.484, 6.667, 18.466], [-3.067, 9.535, 18.407], [2.375, 5.764, 18.486], [2.741, 8.709, 18.46], [-0.107, 9.075, 18.432], [-3.882, 3.685, 18.43], [-5.109, 5.392, 20.508], [0.328, 1.614, 20.402], [0.705, 4.569, 20.435], [-2.243, 4.97, 20.404], [-1.805, 7.884, 20.386], [-4.676, 8.268, 20.476], [-4.253, 11.215, 20.403], [1.12, 7.475, 20.456], [-2.682, 2.037, 20.454], [-1.396, 10.753, 20.416]]}}, {"contact_face": "(110)", "contact_strains_percent": [1.5, -4.3], "area_angstrom2": 69.0, "formula": "As35Ga18In20Pb15Pt46", "electron_barrier_eV": 0.15, "hole_barrier_eV": 0.37, "interface_energy_J_per_m2": -0.06, "k_mesh": [4, 2, 1], "largest_force_eV_per_angstrom": 0.111, "relaxation_settled": true, "thickest_mixed_layer_angstrom": 3.9, "contact_atoms": 61, "contact_atoms_over_3.6_angstrom_from_the_semiconductors": 33, "structure_from_the_learned_potential": {"lattice_angstrom": [[4.154, 4.154, 0.0], [-8.308, 8.308, 0.0], [-0.357, -3.539, 42.559]], "species": ["Pt", "Pt", "Pt", "Pt", "Pt", "Pt", "Pb", "Pb", "Pt", "Pb", "As", "Pt", "Pt", "Pt", "Pt", "As", "Pt", "As", "Pt", "In", "In", "Pt", "In", "Pt", "Pt", "In", "As", "As", "As", "As", "Ga", "Ga", "Ga", "Ga", "As", "As", "As", "As", "In", "In", "In", "In", "As", "As", "As", "As", "Ga", "Ga", "Ga", "Ga", "As", "As", "As", "As", "In", "In", "In", "In", "As", "As", "As", "As", "Ga", "Ga", "Ga", "Ga", "As", "As", "As", "As", "In", "In", "In", "In", "As", "As", "As", "As", "Ga", "Ga", "Ga", "Ga", "As", "As", "As", "As", "In", "Ga", "In", "Pt", "In", "Pt", "Pb", "In", "Pt", "Pb", "Pt", "Ga", "Pt", "Pb", "Pt", "Pt", "Pt", "Pt", "Pb", "Pt", "Pb", "Pb", "Pt", "Pt", "Pt", "Pt", "Pt", "Pt", "Pt", "Pt", "Pb", "Pb", "Pb", "Pt", "Pt", "Pt", "Pt", "Pt", "Pt", "Pt", "Pt", "Pt", "Pb", "Pb", "Pb", "Pt", "Pt", "Pt"], "cartesian_positions_angstrom": [[-4.491, 7.108, -16.054], [2.974, 3.577, -16.078], [0.99, 1.516, -16.071], [0.334, 6.258, -15.97], [-2.602, 9.215, -15.967], [-1.673, 4.346, -15.953], [-5.154, 9.238, -14.414], [-1.92, 6.968, -14.398], [-7.356, 7.37, -14.375], [0.768, 3.78, -14.337], [-2.442, 2.881, -14.071], [-0.678, 1.188, -13.842], [-5.294, 5.829, -13.739], [-2.938, 4.914, -12.739], [-3.576, 9.429, -12.197], [-3.767, 11.895, -12.034], [0.399, 6.477, -12.029], [-4.157, 7.064, -11.83], [2.05, 3.984, -11.79], [-0.779, 4.201, -11.382], [-1.17, 8.497, -11.312], [0.133, 1.754, -11.244], [-5.663, 9.834, -10.438], [-2.173, 6.25, -10.274], [-6.083, 6.722, -10.27], [1.907, 5.842, -9.827], [-4.138, 6.326, -8.76], [0.139, 2.03, -8.673], [-3.81, 10.417, -8.677], [-0.368, 6.243, -8.591], [-0.047, 8.39, -7.315], [-4.07, 8.354, -7.3], [0.028, -0.044, -7.288], [-0.05, 4.136, -7.28], [-2.058, 8.311, -5.893], [-6.181, 8.321, -5.94], [2.069, 4.156, -5.948], [-2.126, 4.137, -5.936], [-2.077, 6.231, -4.323], [-6.231, 6.231, -4.323], [2.077, 2.077, -4.323], [2.077, 6.231, -4.323], [0.0, 6.231, -2.726], [-4.154, 6.231, -2.726], [-4.154, 10.385, -2.726], [0.0, 2.077, -2.726], [0.0, 8.308, -1.363], [-4.154, 8.308, -1.363], [0.0, 0.0, -1.363], [0.0, 4.154, -1.363], [-2.077, 8.308, 0.0], [-6.231, 8.308, 0.0], [2.077, 4.154, 0.0], [-2.077, 4.154, 0.0], [-2.077, 6.231, 1.597], [-6.231, 6.231, 1.597], [2.077, 2.077, 1.597], [2.077, 6.231, 1.597], [0.0, 6.231, 3.195], [-4.154, 6.231, 3.195], [-4.154, 10.385, 3.195], [0.0, 2.077, 3.195], [0.0, 8.308, 4.557], [-4.154, 8.308, 4.557], [0.0, 0.0, 4.557], [0.0, 4.154, 4.557], [-2.074, 8.324, 5.93], [-6.23, 8.292, 5.924], [2.076, 4.147, 5.919], [-2.079, 4.142, 5.928], [-2.036, 6.237, 7.504], [-6.217, 10.372, 7.508], [2.038, 6.213, 7.531], [-2.098, 10.392, 7.561], [-0.001, 2.048, 9.078], [-4.113, 6.248, 9.088], [-0.011, 6.178, 9.166], [-4.188, 10.418, 9.17], [-4.067, 4.18, 10.438], [-4.15, 8.301, 10.473], [-0.038, 4.032, 10.519], [4.066, 4.218, 10.533], [-1.993, 8.397, 11.786], [-6.273, 8.264, 11.843], [-2.096, 3.914, 11.967], [1.978, 4.247, 11.991], [-1.212, 6.174, 13.06], [-2.126, 10.396, 13.24], [-5.804, 10.346, 13.429], [1.518, 6.15, 13.5], [-3.84, 7.384, 14.413], [-3.698, 10.096, 15.073], [-0.372, 0.87, 15.156], [0.542, 4.577, 15.456], [-1.434, 6.556, 15.666], [-2.609, 3.72, 15.78], [2.26, 2.572, 16.111], [-1.789, 9.09, 16.195], [-3.785, 6.092, 16.872], [-5.918, 8.147, 16.964], [-0.259, 2.768, 17.357], [2.091, 4.939, 17.711], [-3.632, 10.358, 17.789], [-0.489, 7.803, 17.909], [-0.533, 5.211, 18.854], [0.367, 0.458, 19.061], [-3.153, 7.902, 19.065], [2.257, 2.514, 19.093], [-5.334, 6.05, 19.147], [-2.356, 3.126, 19.174], [-2.786, 5.57, 20.604], [-0.712, 7.593, 20.668], [-5.601, 8.418, 20.619], [-3.574, 10.431, 20.608], [-0.045, 2.866, 20.67], [1.916, 4.889, 20.631], [-5.234, 5.916, 22.049], [0.226, 0.416, 22.046], [-2.471, 3.16, 22.132], [-3.182, 7.998, 22.054], [2.335, 2.493, 22.131], [-0.437, 5.22, 22.153], [-0.749, 7.633, 23.581], [-2.807, 5.6, 23.603], [-3.528, 10.42, 23.508], [-5.614, 8.364, 23.536], [1.95, 4.917, 23.639], [-0.061, 2.845, 23.645], [-3.18, 8.018, 25.055], [2.379, 2.478, 25.103], [-0.422, 5.239, 25.319], [-5.275, 5.952, 24.99], [0.272, 0.37, 24.993], [-2.466, 3.213, 25.102]]}, "structure_relaxed_in_r2scan": {"lattice_angstrom": [[4.154, 4.154, 0.0], [-8.308, 8.308, 0.0], [-0.454, -3.6, 42.573]], "species": ["Pt", "Pt", "Pt", "Pt", "Pt", "Pt", "Pb", "Pb", "Pt", "Pb", "As", "Pt", "Pt", "Pt", "Pt", "As", "Pt", "As", "Pt", "In", "In", "Pt", "In", "Pt", "Pt", "In", "As", "As", "As", "As", "Ga", "Ga", "Ga", "Ga", "As", "As", "As", "As", "In", "In", "In", "In", "As", "As", "As", "As", "Ga", "Ga", "Ga", "Ga", "As", "As", "As", "As", "In", "In", "In", "In", "As", "As", "As", "As", "Ga", "Ga", "Ga", "Ga", "As", "As", "As", "As", "In", "In", "In", "In", "As", "As", "As", "As", "Ga", "Ga", "Ga", "Ga", "As", "As", "As", "As", "In", "Ga", "In", "Pt", "In", "Pt", "Pb", "In", "Pt", "Pb", "Pt", "Ga", "Pt", "Pb", "Pt", "Pt", "Pt", "Pt", "Pb", "Pt", "Pb", "Pb", "Pt", "Pt", "Pt", "Pt", "Pt", "Pt", "Pt", "Pt", "Pb", "Pb", "Pb", "Pt", "Pt", "Pt", "Pt", "Pt", "Pt", "Pt", "Pt", "Pt", "Pb", "Pb", "Pb", "Pt", "Pt", "Pt"], "cartesian_positions_angstrom": [[-4.396, 7.182, -16.026], [3.136, 3.625, -16.097], [1.106, 1.574, -16.115], [0.38, 6.328, -15.964], [-2.51, 9.297, -15.98], [-1.612, 4.423, -15.864], [-5.048, 9.33, -14.392], [-1.869, 7.023, -14.464], [-7.16, 7.364, -14.402], [0.937, 3.785, -14.36], [-2.337, 2.83, -14.066], [-0.554, 1.134, -13.862], [-5.146, 5.729, -13.768], [-2.688, 4.933, -12.806], [-4.141, 9.42, -11.854], [-3.648, 11.842, -12.042], [0.003, 6.773, -12.294], [-4.215, 6.966, -11.806], [2.196, 3.495, -11.702], [-0.526, 4.253, -11.489], [-1.61, 8.619, -11.362], [0.055, 1.69, -11.261], [-5.956, 9.727, -9.874], [-2.179, 6.247, -10.297], [-6.098, 6.809, -10.166], [1.755, 5.865, -10.303], [-4.101, 6.321, -8.735], [-0.051, 2.018, -8.647], [-3.811, 10.458, -8.554], [-0.289, 6.241, -8.686], [-0.02, 8.365, -7.353], [-4.031, 8.333, -7.254], [-0.042, -0.005, -7.215], [-0.074, 4.167, -7.327], [-2.01, 8.303, -5.881], [-6.19, 8.328, -5.936], [2.006, 4.155, -5.93], [-2.122, 4.142, -5.946], [-2.077, 6.231, -4.323], [-6.231, 6.231, -4.323], [2.077, 2.077, -4.323], [2.077, 6.231, -4.323], [0.0, 6.231, -2.726], [-4.154, 6.231, -2.726], [-4.154, 10.385, -2.726], [0.0, 2.077, -2.726], [0.0, 8.308, -1.363], [-4.154, 8.308, -1.363], [0.0, 0.0, -1.363], [0.0, 4.154, -1.363], [-2.077, 8.308, 0.0], [-6.231, 8.308, 0.0], [2.077, 4.154, 0.0], [-2.077, 4.154, 0.0], [-2.077, 6.231, 1.597], [-6.231, 6.231, 1.597], [2.077, 2.077, 1.597], [2.077, 6.231, 1.597], [0.0, 6.231, 3.195], [-4.154, 6.231, 3.195], [-4.154, 10.385, 3.195], [0.0, 2.077, 3.195], [0.0, 8.308, 4.557], [-4.154, 8.308, 4.557], [0.0, 0.0, 4.557], [0.0, 4.154, 4.557], [-2.076, 8.328, 5.924], [-6.23, 8.289, 5.919], [2.076, 4.143, 5.913], [-2.08, 4.137, 5.922], [-2.036, 6.235, 7.489], [-6.217, 10.367, 7.501], [2.046, 6.206, 7.524], [-2.102, 10.392, 7.558], [0.0, 2.041, 9.074], [-4.112, 6.241, 9.073], [-0.01, 6.16, 9.15], [-4.193, 10.417, 9.168], [-4.072, 4.162, 10.402], [-4.161, 8.292, 10.458], [-0.043, 4.024, 10.517], [4.051, 4.216, 10.536], [-1.992, 8.398, 11.735], [-6.273, 8.252, 11.824], [-2.112, 3.903, 11.934], [1.974, 4.201, 11.984], [-1.263, 6.164, 13.006], [-2.13, 10.371, 13.226], [-5.772, 10.31, 13.431], [1.48, 6.143, 13.466], [-3.834, 7.391, 14.5], [-3.67, 10.108, 15.069], [-0.363, 0.801, 15.168], [0.51, 4.53, 15.384], [-1.343, 6.598, 15.601], [-2.706, 3.656, 15.753], [2.273, 2.588, 16.109], [-1.752, 9.205, 16.238], [-3.635, 6.004, 16.892], [-5.891, 8.198, 17.119], [-0.339, 2.77, 17.235], [1.998, 4.958, 17.674], [-3.62, 10.405, 17.788], [-0.586, 7.814, 17.92], [-0.532, 5.208, 18.886], [0.311, 0.575, 19.029], [-3.119, 7.945, 19.121], [2.265, 2.6, 19.107], [-5.276, 6.115, 19.125], [-2.384, 3.146, 19.132], [-2.801, 5.549, 20.614], [-0.675, 7.592, 20.681], [-5.653, 8.462, 20.605], [-3.586, 10.48, 20.582], [-0.079, 2.868, 20.688], [1.897, 4.916, 20.662], [-5.261, 5.938, 22.036], [0.215, 0.44, 22.08], [-2.464, 3.16, 22.176], [-3.206, 8.009, 22.022], [2.322, 2.531, 22.142], [-0.451, 5.226, 22.18], [-0.758, 7.659, 23.575], [-2.834, 5.632, 23.598], [-3.532, 10.445, 23.481], [-5.618, 8.402, 23.528], [1.958, 4.942, 23.692], [-0.05, 2.852, 23.676], [-3.159, 8.039, 25.025], [2.372, 2.488, 25.161], [-0.409, 5.261, 25.307], [-5.273, 5.972, 24.984], [0.277, 0.377, 25.048], [-2.482, 3.261, 25.116]]}}], "notes_on_the_results": {"notes": ["in cell 1 the two interfaces together are rich in the semiconductor's anions, as the search could choose among a face's endings and add atoms; a real contact with fewer to draw on could have another barrier", "at electron barriers under 0.17 eV the Fermi level is inside r²SCAN's own conduction band, whose electrons may hold the barrier up", "in all of its cells the two crystals have mixed, so the interface isn't abrupt: the barrier there is that of the mixed layer found, and not of the contact's own crystal and face, and the interface energy includes the heat of that reaction, as far as this thin cell and short search let it go", "the search could add or remove atoms at the chemical potentials given, as if from a reservoir, and the interface energy includes what that gained; had the two crystals been their only source, with pure elements left over or the alloy's proportions shifted, the same cells would give 0.06 J/m², or less if those elements reacted in turn", "along (001) this ordered alloy is a stack of pure planes, and the search tried only three of each face's four endings, so which parent compound's layer meets the contact, and a surplus of up to a plane, may come from that limit or from only a slight preference", "the calculated gap is 0.2 to 0.4 eV narrower than the measured one"]}, "run_times": ["structure search with the learned potential PET-MAD, 5 runs (112 to 152 atoms): 439 to 1,035 s each on 16 vCPUs (AMD EPYC, Intel Xeon).", "r²SCAN relaxation in our DFT code, 3 runs (126 to 152 atoms): 199 to 643 s each on 16 vCPUs (AMD EPYC, Intel Xeon).", "r²SCAN single point in our DFT code (126 atoms): 971 s on 16 vCPUs (AMD EPYC).", "r²SCAN single point in our DFT code (152 atoms): 196 s on 60 vCPUs (Intel Xeon).", "r²SCAN single point in our DFT code (134 atoms): 137 s on 16 vCPUs (AMD EPYC)."]}